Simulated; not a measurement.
{"material": "amorphous ZrO₂ on Ga₂AsP", "family": "amorphous insulators on silicon, germanium and other cubic channels", "design": {"channel": "Ga2AsP", "host": "Zr", "guest": "Zr", "share": 0.3, "nitrogen": 0}, "what": "one periodic stack of amorphous ZrO₂ and Ga₂AsP(001), with two interfaces", "formula": "Ga48Zr40As20O92P20", "method": "A stack is periodic, with two abrupt interfaces on Ga₂AsP(001), and has no native oxide, interlayer, hydrogen or fixed charge. Both of the channel's faces end in Ga. The insulator has just enough extra anions to take the electrons of the faces' cut bonds. The channel is an unstrained, ordered cell of eight atoms, and not a random alloy. The insulator was melted and quenched between the faces by the learned potential PET-MAD, with every mass set to 25 u, under restraints that keep the channel whole, its back bonds free of anions, the anions apart and the film unpolarised. Then r²SCAN relaxed it for up to about eight steps at one k-point, with the channel's inner planes held, and lined up the two sides by the potentials at their atoms. The insulator's edges are medians over 6 cells of the glass alone, which PET-MAD quenched and r²SCAN relaxed. They are from PBE0 with 1/ε∞ of exact exchange, in one snapshot of PET-MAD's zero-point and 300 K vibrations. The channel's edges are HSE06's at r²SCAN's lattice, with the valence edge raised as spin–orbit coupling raises r²SCAN's. The code is our DFT code, but for the channel's lattice and spin–orbit shift and the glass's ε∞, which are VASP's.", "check_against_measurements": {"summary": "This method failed its check, against internal photoemission from one group on 12 channels and photoemission from seven groups on silicon. Between channels, a change in the insulator's conduction edge over the channel's valence edge was 0.68 eV off (root mean square), where 0.5 was allowed and predicting no change gives 0.70. A change of insulator was 0.69 eV off for electrons, against 0.64, and 0.87 for holes, against 0.92. Without silica, both were about twice as far off as predicting no change. Against internal photoemission, the conduction edges of insulators other than silica lay 0.5 eV too low on silicon, on average, and 0.5 eV too high on germanium. Barriers for holes were 0.7 eV too high on average, and Al₂O₃'s and HfO₂'s on silicon 0.9 to 2.3 eV too high. Nine of the alloy channels weren't compared, SiGe among them. The channel's gap, which the barrier for electrons subtracts, is unchecked, as are the density, the permittivity and the bonds.", "properties": {}}, "caveats": ["The potential feels no long-range field, and it sets where the ions near the interface end up, and so the interface's dipole. Melting eight pairs again in r²SCAN moved their mean barriers by up to 0.7 eV, and the standard errors leave that out.", "A stack has a gap if r²SCAN gives it over 0.3 eV at its one k-point. The others are averaged in, and the mean is unsound if they are the majority.", "By our own rule, a cell is partly crystallised if its cations' strongest Bragg peak is over half a perfect crystal's. Glassy ones have 0.15 to 0.4 of it, and some lie between.", "The hybrid's gaps of these glasses can miss those of real films by about 2 eV either way. Silica's is 9.9 eV against a measured 8.9 (Afanas'ev and Stesmans, 2000)."], "this_stack": {"electron_barrier_ev": 1.052, "hole_barrier_ev": 2.581, "r2scan_gap_at_one_k_point_ev": 2.087}, "mean_of_all_stacks": {"electron_barrier_ev": 1.178, "hole_barrier_ev": 2.454, "percent_with_a_gap": 100.0}, "partly_crystallised": false, "strongest_bragg_peak_of_the_cations": 0.373, "mean_atom_of_the_channel_faces": {"bonds_to_insulator_anions": 2.188, "bonds_to_insulator_cations": 0.0, "bonds_along_the_face": 0.0, "share_with_under_four_bonds": 0.0}, "largest_force_left_ev_angstrom": 0.086, "quench_ps": 13.8, "structure_from_learned_potential": {"lattice_angstrom": [[11.115, 0.0, 0.0], [0.0, 11.115, 0.0], [0.0, 0.0, 30.229]], "sites_fractional": [["Ga", 0.9773, 0.9869, 0.4657], ["Ga", 0.2918, 0.2702, 0.4569], ["Ga", 0.0285, 0.4847, 0.4578], ["Ga", 0.2239, 0.7206, 0.4681], ["Ga", 0.5267, 0.9937, 0.4543], ["Ga", 0.7341, 0.2443, 0.4508], ["Ga", 0.5203, 0.5242, 0.4686], ["Ga", 0.764, 0.7392, 0.4636], ["P", 0.1418, 0.3645, 0.4125], ["As", 0.3806, 0.1135, 0.4133], ["P", 0.1192, 0.8708, 0.4221], ["As", 0.375, 0.6272, 0.4185], ["P", 0.6227, 0.3896, 0.415], ["As", 0.8803, 0.1235, 0.4125], ["P", 0.6391, 0.8612, 0.4126], ["As", 0.885, 0.6125, 0.4155], ["Ga", 0.0081, 0.2493, 0.3672], ["Ga", 0.2397, 0.9945, 0.3702], ["Ga", 0.0049, 0.7498, 0.3701], ["Ga", 0.2541, 0.5046, 0.3685], ["Ga", 0.5058, 0.2519, 0.3686], ["Ga", 0.7461, 0.999, 0.3673], ["Ga", 0.502, 0.7483, 0.3693], ["Ga", 0.7475, 0.5022, 0.3678], ["P", 0.125, 0.125, 0.3217], ["As", 0.375, 0.375, 0.3217], ["P", 0.125, 0.625, 0.3217], ["As", 0.375, 0.875, 0.3217], ["P", 0.625, 0.125, 0.3217], ["As", 0.875, 0.375, 0.3217], ["P", 0.625, 0.625, 0.3217], ["As", 0.875, 0.875, 0.3217], ["Ga", 0.0044, 0.0, 0.2758], ["Ga", 0.2456, 0.25, 0.2758], ["Ga", 0.0044, 0.5, 0.2758], ["Ga", 0.2456, 0.75, 0.2758], ["Ga", 0.5044, 0.0, 0.2758], ["Ga", 0.7456, 0.25, 0.2758], ["Ga", 0.5044, 0.5, 0.2758], ["Ga", 0.7456, 0.75, 0.2758], ["P", 0.125, 0.375, 0.2298], ["As", 0.375, 0.125, 0.2298], ["P", 0.125, 0.875, 0.2298], ["As", 0.375, 0.625, 0.2298], ["P", 0.625, 0.375, 0.2298], ["As", 0.875, 0.125, 0.2298], ["P", 0.625, 0.875, 0.2298], ["As", 0.875, 0.625, 0.2298], ["Ga", 0.0044, 0.25, 0.1838], ["Ga", 0.2456, 0.0, 0.1838], ["Ga", 0.0044, 0.75, 0.1838], ["Ga", 0.2456, 0.5, 0.1838], ["Ga", 0.5044, 0.25, 0.1838], ["Ga", 0.7456, 0.0, 0.1838], ["Ga", 0.5044, 0.75, 0.1838], ["Ga", 0.7456, 0.5, 0.1838], ["P", 0.125, 0.125, 0.1379], ["As", 0.375, 0.375, 0.1379], ["P", 0.125, 0.625, 0.1379], ["As", 0.375, 0.875, 0.1379], ["P", 0.625, 0.125, 0.1379], ["As", 0.875, 0.375, 0.1379], ["P", 0.625, 0.625, 0.1379], ["As", 0.875, 0.875, 0.1379], ["Ga", 0.0053, 0.998, 0.0922], ["Ga", 0.2422, 0.255, 0.0914], ["Ga", 0.0097, 0.4994, 0.0913], ["Ga", 0.2393, 0.7516, 0.089], ["Ga", 0.4976, 0.0094, 0.0925], ["Ga", 0.7465, 0.2451, 0.0914], ["Ga", 0.503, 0.5061, 0.0905], ["Ga", 0.7388, 0.7532, 0.0919], ["P", 0.1363, 0.385, 0.0417], ["As", 0.3652, 0.129, 0.0456], ["P", 0.1094, 0.8711, 0.0428], ["As", 0.3739, 0.6304, 0.0395], ["P", 0.6214, 0.3727, 0.0465], ["As", 0.8776, 0.1188, 0.0453], ["P", 0.615, 0.8872, 0.0456], ["As", 0.8728, 0.6251, 0.0499], ["Ga", 0.0143, 0.2472, 0.0029], ["Ga", 0.2286, 0.0073, 0.0004], ["Ga", 0.9621, 0.7555, 0.9936], ["Ga", 0.2781, 0.489, 0.9871], ["Ga", 0.4773, 0.2741, 0.0019], ["Ga", 0.7602, 0.9771, 0.9989], ["Ga", 0.4634, 0.8012, 0.0001], ["Ga", 0.7762, 0.4673, 0.008], ["O", 0.712, 0.0681, 0.765], ["Zr", 0.395, 0.8779, 0.5551], ["Zr", 0.3391, 0.622, 0.627], ["O", 0.9155, 0.9188, 0.6158], ["Zr", 0.8863, 0.4054, 0.6339], ["Zr", 0.1088, 0.706, 0.9071], ["O", 0.6265, 0.0508, 0.6], ["O", 0.326, 0.255, 0.5975], ["O", 0.2381, 0.3911, 0.7523], ["Zr", 0.2057, 0.4435, 0.8788], ["Zr", 0.4615, 0.2171, 0.9015], ["O", 0.4189, 0.7227, 0.7733], ["O", 0.5117, 0.8447, 0.8541], ["O", 0.8569, 0.8817, 0.4894], ["O", 0.8952, 0.3635, 0.9813], ["O", 0.828, 0.4275, 0.8722], ["O", 0.228, 0.2405, 0.6762], ["O", 0.8347, 0.6712, 0.5243], ["O", 0.8114, 0.8224, 0.9723], ["Zr", 0.1544, 0.1596, 0.9049], ["Zr", 0.6776, 0.5993, 0.5566], ["O", 0.6799, 0.1515, 0.6724], ["Zr", 0.8516, 0.8464, 0.5581], ["Zr", 0.0986, 0.8688, 0.6148], ["O", 0.3417, 0.8955, 0.9729], ["O", 0.2125, 0.7384, 0.6337], ["O", 0.0828, 0.1609, 0.7543], ["O", 0.2443, 0.8372, 0.8808], ["O", 0.524, 0.9666, 0.5165], ["O", 0.9765, 0.4065, 0.5102], ["Zr", 0.5648, 0.7069, 0.8151], ["O", 0.2888, 0.215, 0.5149], ["O", 0.1926, 0.8439, 0.7764], ["O", 0.7469, 0.6373, 0.8064], ["Zr", 0.9279, 0.3773, 0.8176], ["O", 0.707, 0.9144, 0.6703], ["Zr", 0.3989, 0.9151, 0.9053], ["O", 0.1269, 0.0542, 0.6238], ["O", 0.8187, 0.0492, 0.5571], ["O", 0.0134, 0.7913, 0.8552], ["Zr", 0.4968, 0.1648, 0.6236], ["O", 0.0336, 0.0904, 0.5117], ["O", 0.5206, 0.5304, 0.8037], ["O", 0.6252, 0.1242, 0.468], ["Zr", 0.8865, 0.935, 0.9099], ["O", 0.6095, 0.5743, 0.6196], ["O", 0.258, 0.0079, 0.7171], ["Zr", 0.8419, 0.8002, 0.8182], ["O", 0.609, 0.6101, 0.8771], ["O", 0.8214, 0.4993, 0.5791], ["O", 0.1061, 0.6089, 0.4921], ["O", 0.3064, 0.4835, 0.5812], ["O", 0.9796, 0.4703, 0.764], ["O", 0.6736, 0.8416, 0.7904], ["O", 0.7895, 0.0433, 0.9446], ["Zr", 0.6011, 0.7602, 0.6534], ["Zr", 0.107, 0.4763, 0.7139], ["O", 0.0465, 0.5467, 0.8756], ["O", 0.7737, 0.2508, 0.5114], ["Zr", 0.652, 0.1127, 0.5358], ["O", 0.0738, 0.8861, 0.6848], ["O", 0.5471, 0.1948, 0.9563], ["O", 0.9838, 0.6099, 0.6962], ["Zr", 0.3658, 0.8865, 0.7429], ["O", 0.5318, 0.7943, 0.9428], ["Zr", 0.0705, 0.7573, 0.7293], ["O", 0.51, 0.0576, 0.8742], ["O", 0.7568, 0.5443, 0.9527], ["O", 0.8025, 0.7652, 0.8866], ["Zr", 0.9375, 0.2234, 0.5408], ["O", 0.9168, 0.726, 0.7626], ["O", 0.458, 0.6315, 0.6763], ["O", 0.3894, 0.3944, 0.4784], ["O", 0.0328, 0.8401, 0.9428], ["Zr", 0.8004, 0.0631, 0.6341], ["O", 0.286, 0.5289, 0.8307], ["Zr", 0.1201, 0.0879, 0.69], ["O", 0.4998, 0.3391, 0.6535], ["Zr", 0.8967, 0.0918, 0.7613], ["Zr", 0.2124, 0.2253, 0.7945], ["O", 0.4877, 0.9877, 0.7715], ["Zr", 0.5855, 0.4868, 0.6785], ["Zr", 0.6852, 0.6963, 0.9275], ["O", 0.6829, 0.6507, 0.7041], ["O", 0.5397, 0.4886, 0.532], ["Zr", 0.1239, 0.9235, 0.8304], ["O", 0.377, 0.2136, 0.7711], ["O", 0.9659, 0.9432, 0.789], ["O", 0.8585, 0.2414, 0.6064], ["O", 0.2938, 0.2822, 0.8781], ["O", 0.6317, 0.6533, 0.4886], ["O", 0.4667, 0.4409, 0.7293], ["O", 0.0437, 0.4871, 0.6008], ["Zr", 0.4064, 0.3602, 0.5444], ["O", 0.0004, 0.6188, 0.9553], ["O", 0.4577, 0.1237, 0.6884], ["Zr", 0.2198, 0.1118, 0.566], ["O", 0.5457, 0.2455, 0.5608], ["O", 0.4555, 0.7634, 0.6016], ["O", 0.7727, 0.4423, 0.6845], ["O", 0.5689, 0.3177, 0.8636], ["O", 0.376, 0.3679, 0.9665], ["O", 0.4896, 0.8701, 0.6932], ["Zr", 0.6558, 0.455, 0.8391], ["Zr", 0.9354, 0.4657, 0.926], ["O", 0.2017, 0.6292, 0.7371], ["O", 0.2106, 0.0822, 0.8364], ["O", 0.7035, 0.7723, 0.5872], ["O", 0.0291, 0.0359, 0.8852], ["O", 0.1204, 0.1282, 0.9724], ["O", 0.0326, 0.3574, 0.6692], ["O", 0.8875, 0.2117, 0.8084], ["O", 0.329, 0.7693, 0.5106], ["O", 0.074, 0.3331, 0.9207], ["O", 0.9219, 0.0902, 0.6933], ["O", 0.2454, 0.49, 0.6654], ["O", 0.1044, 0.3333, 0.8324], ["Zr", 0.8214, 0.5704, 0.7419], ["O", 0.2093, 0.9253, 0.5607], ["Zr", 0.3537, 0.5454, 0.7701], ["Zr", 0.6039, 0.0227, 0.711], ["Zr", 0.1864, 0.3639, 0.621], ["O", 0.2342, 0.5656, 0.932], ["O", 0.7843, 0.967, 0.8503], ["O", 0.3847, 0.0421, 0.5902], ["Zr", 0.3799, 0.2852, 0.7113], ["Zr", 0.9849, 0.5734, 0.5474], ["O", 0.314, 0.0773, 0.92], ["Zr", 0.6169, 0.9942, 0.8228], ["O", 0.0104, 0.752, 0.5701], ["O", 0.0937, 0.2533, 0.5762], ["O", 0.7606, 0.4225, 0.784]]}, "structure_after_r2scan": {"lattice_angstrom": [[11.115, 0.0, 0.0], [0.0, 11.115, 0.0], [0.0, 0.0, 30.229]], "sites_fractional": [["Ga", 0.9734, 0.9881, 0.4667], ["Ga", 0.2888, 0.2705, 0.4521], ["Ga", 0.0273, 0.4897, 0.4547], ["Ga", 0.2229, 0.7219, 0.4674], ["Ga", 0.5213, 0.9911, 0.458], ["Ga", 0.7271, 0.2378, 0.4539], ["Ga", 0.5206, 0.5218, 0.4656], ["Ga", 0.7645, 0.7396, 0.4638], ["P", 0.1387, 0.3666, 0.4101], ["As", 0.3812, 0.1097, 0.4126], ["P", 0.1178, 0.8726, 0.4224], ["As", 0.3738, 0.6287, 0.4175], ["P", 0.6251, 0.3858, 0.4148], ["As", 0.876, 0.1237, 0.4138], ["P", 0.6362, 0.8626, 0.4142], ["As", 0.8828, 0.6149, 0.4144], ["Ga", 0.0048, 0.2473, 0.3671], ["Ga", 0.2387, 0.9935, 0.3699], ["Ga", 0.0056, 0.7509, 0.3699], ["Ga", 0.2539, 0.5058, 0.3675], ["Ga", 0.5065, 0.2501, 0.3687], ["Ga", 0.7439, 0.9983, 0.368], ["Ga", 0.5026, 0.7494, 0.3692], ["Ga", 0.7472, 0.5008, 0.3674], ["P", 0.125, 0.125, 0.3217], ["As", 0.375, 0.375, 0.3217], ["P", 0.125, 0.625, 0.3217], ["As", 0.375, 0.875, 0.3217], ["P", 0.625, 0.125, 0.3217], ["As", 0.875, 0.375, 0.3217], ["P", 0.625, 0.625, 0.3217], ["As", 0.875, 0.875, 0.3217], ["Ga", 0.0044, 0.0, 0.2758], ["Ga", 0.2456, 0.25, 0.2758], ["Ga", 0.0044, 0.5, 0.2758], ["Ga", 0.2456, 0.75, 0.2758], ["Ga", 0.5044, 0.0, 0.2758], ["Ga", 0.7456, 0.25, 0.2758], ["Ga", 0.5044, 0.5, 0.2758], ["Ga", 0.7456, 0.75, 0.2758], ["P", 0.125, 0.375, 0.2298], ["As", 0.375, 0.125, 0.2298], ["P", 0.125, 0.875, 0.2298], ["As", 0.375, 0.625, 0.2298], ["P", 0.625, 0.375, 0.2298], ["As", 0.875, 0.125, 0.2298], ["P", 0.625, 0.875, 0.2298], ["As", 0.875, 0.625, 0.2298], ["Ga", 0.0044, 0.25, 0.1838], ["Ga", 0.2456, 0.0, 0.1838], ["Ga", 0.0044, 0.75, 0.1838], ["Ga", 0.2456, 0.5, 0.1838], ["Ga", 0.5044, 0.25, 0.1838], ["Ga", 0.7456, 0.0, 0.1838], ["Ga", 0.5044, 0.75, 0.1838], ["Ga", 0.7456, 0.5, 0.1838], ["P", 0.125, 0.125, 0.1379], ["As", 0.375, 0.375, 0.1379], ["P", 0.125, 0.625, 0.1379], ["As", 0.375, 0.875, 0.1379], ["P", 0.625, 0.125, 0.1379], ["As", 0.875, 0.375, 0.1379], ["P", 0.625, 0.625, 0.1379], ["As", 0.875, 0.875, 0.1379], ["Ga", 0.0049, 0.9994, 0.092], ["Ga", 0.2412, 0.2555, 0.0913], ["Ga", 0.0097, 0.5005, 0.0911], ["Ga", 0.2386, 0.7521, 0.0886], ["Ga", 0.4971, 0.0097, 0.0925], ["Ga", 0.7452, 0.2461, 0.0918], ["Ga", 0.5025, 0.5069, 0.0904], ["Ga", 0.7391, 0.7523, 0.092], ["P", 0.136, 0.3862, 0.0414], ["As", 0.3644, 0.1296, 0.0455], ["P", 0.1098, 0.8732, 0.042], ["As", 0.3726, 0.6301, 0.0388], ["P", 0.6219, 0.3738, 0.0465], ["As", 0.8742, 0.1195, 0.0454], ["P", 0.6138, 0.8855, 0.0462], ["As", 0.8726, 0.6254, 0.0491], ["Ga", 0.0102, 0.2495, 0.0038], ["Ga", 0.2279, 0.0122, 0.9987], ["Ga", 0.9622, 0.7565, 0.9928], ["Ga", 0.2784, 0.4893, 0.9852], ["Ga", 0.4778, 0.2742, 0.0026], ["Ga", 0.7569, 0.9764, 0.9994], ["Ga", 0.462, 0.8017, 0.0002], ["Ga", 0.7769, 0.4671, 0.0071], ["O", 0.7095, 0.0655, 0.772], ["Zr", 0.3775, 0.8709, 0.5581], ["Zr", 0.3618, 0.6213, 0.6212], ["O", 0.9257, 0.9185, 0.6149], ["Zr", 0.8884, 0.4006, 0.6321], ["Zr", 0.1085, 0.715, 0.9054], ["O", 0.6289, 0.0969, 0.613], ["O", 0.3159, 0.2597, 0.5914], ["O", 0.2429, 0.3987, 0.7478], ["Zr", 0.2031, 0.451, 0.8769], ["Zr", 0.4563, 0.2242, 0.9035], ["O", 0.4206, 0.7268, 0.7748], ["O", 0.511, 0.8474, 0.8565], ["O", 0.8609, 0.8772, 0.4901], ["O", 0.8965, 0.3664, 0.9802], ["O", 0.8305, 0.4266, 0.8697], ["O", 0.2493, 0.246, 0.6716], ["O", 0.8321, 0.6685, 0.5238], ["O", 0.8085, 0.8223, 0.9721], ["Zr", 0.1503, 0.1658, 0.9053], ["Zr", 0.6741, 0.5923, 0.5551], ["O", 0.7506, 0.1373, 0.6956], ["Zr", 0.8487, 0.8414, 0.5596], ["Zr", 0.107, 0.8708, 0.6104], ["O", 0.3414, 0.8973, 0.9731], ["O", 0.253, 0.7585, 0.609], ["O", 0.0952, 0.1603, 0.7496], ["O", 0.2408, 0.8461, 0.8804], ["O", 0.5152, 0.9642, 0.5205], ["O", 0.972, 0.4085, 0.5063], ["Zr", 0.565, 0.7095, 0.8176], ["O", 0.2785, 0.2194, 0.5102], ["O", 0.1916, 0.8626, 0.7751], ["O", 0.7465, 0.641, 0.8058], ["Zr", 0.9259, 0.3808, 0.8132], ["O", 0.7115, 0.9176, 0.6687], ["Zr", 0.3945, 0.9193, 0.9058], ["O", 0.1332, 0.0558, 0.6205], ["O", 0.7878, 0.0178, 0.5622], ["O", 0.0112, 0.8027, 0.8536], ["Zr", 0.4685, 0.1725, 0.6225], ["O", 0.022, 0.0993, 0.5125], ["O", 0.5212, 0.5333, 0.8038], ["O", 0.6162, 0.123, 0.4719], ["Zr", 0.8835, 0.9384, 0.9104], ["O", 0.581, 0.5615, 0.6141], ["O", 0.283, 0.0137, 0.7106], ["Zr", 0.8394, 0.8051, 0.8177], ["O", 0.6107, 0.6107, 0.8774], ["O", 0.8175, 0.4914, 0.5777], ["O", 0.1044, 0.6089, 0.4907], ["O", 0.309, 0.486, 0.5775], ["O", 0.9779, 0.4749, 0.7596], ["O", 0.6698, 0.8437, 0.7917], ["O", 0.7877, 0.0453, 0.9458], ["Zr", 0.6043, 0.7668, 0.6536], ["Zr", 0.1096, 0.4899, 0.7107], ["O", 0.0458, 0.557, 0.8745], ["O", 0.7664, 0.2392, 0.5153], ["Zr", 0.6411, 0.1066, 0.5406], ["O", 0.1083, 0.87, 0.6795], ["O", 0.5456, 0.1932, 0.9569], ["O", 0.9896, 0.6223, 0.6947], ["Zr", 0.3701, 0.8893, 0.7434], ["O", 0.5321, 0.7944, 0.9436], ["Zr", 0.0731, 0.7664, 0.7301], ["O", 0.5006, 0.0637, 0.8751], ["O", 0.7579, 0.5452, 0.9518], ["O", 0.8025, 0.7659, 0.8863], ["Zr", 0.9396, 0.2446, 0.5378], ["O", 0.9147, 0.7301, 0.762], ["O", 0.4608, 0.6382, 0.6766], ["O", 0.3899, 0.392, 0.4731], ["O", 0.0308, 0.8453, 0.9422], ["Zr", 0.8133, 0.0581, 0.6372], ["O", 0.2865, 0.5336, 0.8286], ["Zr", 0.142, 0.0919, 0.6864], ["O", 0.4896, 0.3459, 0.6518], ["Zr", 0.8848, 0.0992, 0.7498], ["Zr", 0.2091, 0.2332, 0.7925], ["O", 0.4876, 0.9923, 0.7727], ["Zr", 0.5863, 0.489, 0.6757], ["Zr", 0.6864, 0.6996, 0.9285], ["O", 0.6884, 0.6509, 0.7002], ["O", 0.5391, 0.4826, 0.5282], ["Zr", 0.1099, 0.9413, 0.8276], ["O", 0.3767, 0.2197, 0.7726], ["O", 0.9561, 0.9527, 0.785], ["O", 0.8625, 0.2366, 0.6049], ["O", 0.2885, 0.2893, 0.8798], ["O", 0.6333, 0.6494, 0.4877], ["O", 0.4757, 0.4459, 0.7288], ["O", 0.0403, 0.4876, 0.5983], ["Zr", 0.4007, 0.36, 0.5391], ["O", 0.0016, 0.6232, 0.954], ["O", 0.4903, 0.1412, 0.6908], ["Zr", 0.2083, 0.1174, 0.5608], ["O", 0.5282, 0.2416, 0.5593], ["O", 0.4785, 0.7702, 0.6006], ["O", 0.7728, 0.4429, 0.6808], ["O", 0.567, 0.3224, 0.8654], ["O", 0.3786, 0.368, 0.9658], ["O", 0.4986, 0.8753, 0.6949], ["Zr", 0.6557, 0.4571, 0.8396], ["Zr", 0.9343, 0.4706, 0.9246], ["O", 0.2029, 0.6394, 0.738], ["O", 0.2025, 0.0953, 0.8366], ["O", 0.7142, 0.7552, 0.5917], ["O", 0.0234, 0.0426, 0.8849], ["O", 0.1153, 0.1344, 0.9727], ["O", 0.0407, 0.3618, 0.6679], ["O", 0.8962, 0.2184, 0.7972], ["O", 0.3278, 0.7645, 0.5105], ["O", 0.0707, 0.3397, 0.9179], ["O", 0.9567, 0.07, 0.6868], ["O", 0.2415, 0.5124, 0.66], ["O", 0.1041, 0.3473, 0.8283], ["Zr", 0.8212, 0.5769, 0.7414], ["O", 0.1949, 0.9354, 0.5518], ["Zr", 0.3577, 0.5516, 0.7693], ["Zr", 0.6121, 0.0253, 0.7149], ["Zr", 0.1895, 0.3743, 0.6185], ["O", 0.2351, 0.5691, 0.9306], ["O", 0.7809, 0.9684, 0.8526], ["O", 0.3726, 0.0403, 0.5902], ["Zr", 0.3891, 0.2917, 0.7133], ["Zr", 0.9837, 0.5777, 0.5456], ["O", 0.3072, 0.0821, 0.9223], ["Zr", 0.6136, 0.997, 0.8261], ["O", 0.0122, 0.7474, 0.57], ["O", 0.0909, 0.2621, 0.5754], ["O", 0.7588, 0.4293, 0.7824]]}, "definitions": "The barrier for holes is the channel's valence edge less the insulator's, and that for electrons is the insulator's conduction edge less the channel's. By our own rule, the glass's valence edge passes over one filled level for every 20 anions, which in oxides usually puts it 0.2 to 0.7 eV under the highest, and with nitrogen can put it further. Its conduction edge passes over up to as many empty levels that are spread over fewer than ten atoms.", "run_times": ["r²SCAN and HSE06 on the channel's crystal in our DFT code (8 atoms): 49 s on 16 vCPUs (AMD EPYC).", "melt, quench and vibrations of the glass with PET-MAD, 6 runs (99 atoms): 888 to 1,535 s each on 4 vCPUs (AMD EPYC, Intel Xeon).", "r²SCAN relaxation of the glass in our DFT code, 6 runs (99 atoms): 70 to 394 s each on 16 vCPUs (AMD EPYC, Intel Xeon).", "levels of the glass in our DFT code, once with HSE06 and twice with dielectric-dependent PBE0, 6 runs (99 atoms): 195 to 486 s each on 16 vCPUs (AMD EPYC, Intel Xeon).", "melt and quench of the insulator on the channel with PET-MAD, 10 runs (220 atoms): 690 to 1,530 s each on 16 vCPUs (AMD EPYC, Intel Xeon).", "r²SCAN relaxation of the stack in our DFT code, 10 runs (220 atoms): 178 to 397 s each on 16 vCPUs (AMD EPYC, Intel Xeon)."]}